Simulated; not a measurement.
{"formula": "Y4CO2N", "space_group": "I4/mmm", "property": "optical response and colour of a metal", "method": {"name": "r²SCAN", "program": "dft", "known_error": "In our tests on 21 metals, its reflectance near 633 nm missed the measured one by 4 percentage points in the median, but by 19 to 28 in copper, TiN and AuAl₂, and in an earlier test by 38 in VN."}, "notes": ["The spectrum is that of independent particles, without local fields or spin–orbit coupling. The free electrons' damping isn't calculated, but taken as 0.1 eV. The transitions between bands are smeared by 0.1 eV, and their lifetimes, which would smooth peaks and dips, are left out.", "A reflectance is a flat surface's at normal incidence, and the colour is that of its mirror reflection in daylight. They and ε are means over polarisations. The film is free-standing and has that mean ε, and the sunlight is AM1.5G. The sphere is far smaller than the wavelength, and a value for a range is a mean over photon energy. The dip is the lowest clear local minimum from 390 to 750 nm, and its place is only rough.", "The lowest plasmon is taken as the first energy at which ε₁ rises through zero with an ε₂ under 2, or under 5 if that zero is sharp. The strongest peak of energy loss can lie far higher. Over 8 eV ε₁ often grazes zero, so the plasmon can be many eV wide, and another zero could have counted. Its energy hasn't been tested against measurement."], "values": {"unscreened_plasma_energy_of_free_electrons_eV": 4.1, "least_unscreened_plasma_energy_over_polarisations_eV": 3.96, "polarisation_of_plasmon_and_onset": "none, as they are those of the mean ε", "lowest_plasmon_eV": 12.76, "interband_onset_eV": null, "reflectance_percent": {"450 nm": 22, "550 nm": 27, "633 nm": 24, "650 nm": 24}, "permittivity_at_633_nm": {"ε1": 3.4, "ε2": 5.3}, "dip_in_reflectance": {"wavelength_nm": 750, "reflectance_percent": 22}, "interband_ε2": {"0.5 eV": 4.3, "0.75 eV": 4.0, "1 eV": 5.0, "1.25 eV": 3.8, "1.5 eV": 3.4, "2 eV": 5.2, "3 eV": 4.4, "5 eV": 3.3}, "colour_CIELAB": {"L*": 58, "a*": -4, "b*": 6, "C*": 7}, "sunlight_absorbed_by_an_opaque_piece_percent": 61, "daylight_through_a_10_nm_film_percent": 57, "width_of_hyperbolic_range_eV": 0.0, "absorption_of_a_small_sphere_in_water_um2_per_um3": {"400 to 700 nm": 20, "700 to 1350 nm": 20}, "mean_interband_ε2_from_800_to_2500_nm": 4.1}, "structure": {"cell": {"a": 4.91, "c": 9.736}, "sites": [["Y", "4c", 0, 0.5, 0], ["Y", "4e", 0, 0, 0.2512], ["C", "2a", 0, 0, 0], ["O", "4d", 0, 0.5, 0.25], ["N", "2b", 0, 0, 0.5]], "relaxed_in": "r²SCAN", "starting_structure": "a calculated one from the Alexandria database"}, "ground_state": {"method": "r²SCAN", "program": "dft", "energy_above_hull_meV_per_atom": 28, "magnetic_order": "none"}, "notes_on_the_results": {"notes": ["The free electrons' plasma energy is 4.10 eV (4.2 across c and 4.0 along c). The mean ε₁ first rises through zero at 1.48 eV, but with an ε₂ of 3.8 that is too damped to count as a plasmon. With such a loss a zero counts only if its width is under a fifth of its energy, and this one's width is 0.53 eV. The lowest zero that is sharp, or has little loss, is the plasmon at 12.76 eV.", "Up to 8 eV, the mean ε₂ of the transitions between bands has local peaks of 5.3 at 0.9 eV and 5.8 at 2.2 eV. It is already over 1 at 0.3 eV, the lowest energy that is looked at, so no onset is given. A clear window, in which it stays under 1 just above the plasmon, is looked for only where the plasmon lies under 5 eV.", "At 633 nm, depending on the polarisation, it reflects 23% across c and 28% along c, a contrast of 5 points.", "Between 0.5 and 5 eV, a small sphere of it in water absorbs with its most prominent peak at 1.33 eV, where its cross-section for each volume is 33 μm² per μm³ and ε is −2.9 + 3.6i for the polarisation that absorbs most. The sphere's plasmon needs ε₁ near −3.5 and a small ε₂."]}, "run_times": {"this_property": ["r²SCAN single point with independent-particle optics (8 atoms, 600 k-points, 92 bands, k·p interpolation between the k-points): 43 s on 4 vCPUs (Intel Xeon)."]}}